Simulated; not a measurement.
{"formula": "HgWO3F2", "space_group": "P2_1/m", "property": "relaxed structure and formation energy", "method": {"name": "r²SCAN", "program": "our DFT code", "known_error": "On oxides and halides in our tests, it missed measured formation enthalpies by 0.07 eV per atom and volumes by 1% on average. Its competing phases and elements may have used any of our builds. Put on one zero, their energies agreed within 0.13 meV per atom in nine of ten, but about one magnetic run in fifty ended in another state."}, "notes": ["The values with spin–orbit coupling rest on a further run, with no atom moved. All the others leave it out. In our tests on six compounds, our DFT code and VASP differed by 0.01 eV per atom on average in the coupling's effect on the formation energy.", "The hull is built from a list of measured and predicted phases of these elements, in the same method. Most of those were relaxed by a learned potential and then loosely by DFT, which in a few left the potential's cell as it was.", "In our tests the cohesive energies of 22 transition metals missed by 0.4 eV per atom on average, and a compound carries its elements' errors in proportion.", "A label such as O1 counts that element's sites, in the structure's order.", "Our list of phases has no other structure of this formula, so none was compared.", "In a wide-gap oxide of Ti, V, Nb, Ta, Mo or W, the gap in r²SCAN is typically 0 to 15% below the measured edge of absorption, by our tests.", "With spin–orbit coupling a gap in r²SCAN is usually too narrow, so it needn't be nearer the real one than the gap without."], "caution": "Some of these results are doubtful; see the notes after them.", "values": {"formation_energy_eV_per_atom": -2.046, "energy_above_hull_meV_per_atom": 0, "cohesive_energy_eV_per_atom": 4.72, "band_gap_eV": 3.69, "gap_is_direct": false, "least_direct_gap_eV": 3.95, "density_g_per_cm3": 7.3, "volume_Å3_per_atom": 15.29, "magnetic_order": "none", "formation_energy_with_spin_orbit_eV_per_atom": -2.034, "band_gap_with_spin_orbit_eV": 3.56, "least_direct_gap_with_spin_orbit_eV": 3.82, "dimensions_of_bonding": 3, "is_polar": false, "nearest_neighbours_Å": {"W–O": 1.78, "W–F": 2.0, "Hg–O": 2.02}, "neighbours": {"Hg": "2 O at 2.02 Å (180° apart) and 4 F at 2.58 Å", "W": "4 O (2 at 1.78, 1 at 1.80 and 1 at 2.05 Å) and 2 F at 2.00 Å [WO₄F₂ octahedron, uneven bonds, angles 79 to 100°]", "O1": "2 W at 1.80 and 2.05 Å (166° apart)", "O2": "1 W at 1.78 Å and 1 Hg at 2.02 Å (W–O–Hg 169°)", "F": "1 W at 2.00 Å and 2 Hg at 2.58 Å"}, "shortest_distances_of_other_pairs_Å": {"Hg–W": 3.78, "Hg–Hg": 3.83, "W–W": 3.83}, "lowest_mixture_of_other_formulas": [{"formula": "WO3", "space_group": "Pbcn", "share_of_atoms": 0.571, "formation_energy_eV_per_atom": -2.313, "structure_is_from": "the Materials Project"}, {"formula": "HgF2", "space_group": "Fm-3m", "share_of_atoms": 0.429, "formation_energy_eV_per_atom": -1.614, "structure_is_from": "the Materials Project"}], "energy_above_that_mixture_meV_per_atom": -33}, "structure": {"cell": {"a": 3.825, "b": 10.562, "c": 5.589, "beta": 108.62}, "sites": [["Hg", "2a", 0, 0, 0], ["W", "2e", 0.3122, 0.25, 0.5089], ["O", "2e", 0.8007, 0.25, 0.5545], ["O", "4f", 0.1776, 0.1209, 0.2938], ["F", "4f", 0.4056, 0.1288, 0.7985]], "relaxed_in": "r²SCAN", "before_relaxation": {"source": "a calculated one from the Open Quantum Materials Database", "space_group": "P2_1/m", "cell": {"a": 3.797, "b": 10.068, "c": 5.407, "beta": 108.12}, "sites": [["Hg", "2a", 0, 0, 0], ["W", "2e", 0.3111, 0.25, 0.5571], ["O", "2e", 0.8277, 0.25, 0.6175], ["O", "4f", 0.2027, 0.1109, 0.3459], ["F", "4f", 0.4428, 0.1271, 0.8773]]}}, "notes_on_the_results": {"notes": ["DFT reaches this structure both by itself and after a learned potential has taken the relaxation's first steps. No distortion of lower symmetry was looked for, except any that an order of spins or orbitals brings, so the crystal may be unstable against one.", "The crystal's relaxation moved far from the starting structure.", "Through its 2 O and 4 F, Hg shares edges with 2 Hg, and corners with 6 W. Through its 4 O and 2 F, W shares corners with 6 Hg and 2 W (W–O–W 166°).", "The strongest bonds, judged by their lengths, form layers, but the longer bonds between those, of which the shortest is Hg–F at 2.58 Å, add up to enough for the network to count as three-dimensional. They wouldn't if all were about 0.1 Å longer, so calling it three-dimensional says little about how firmly the layers hold.", "The formation energy is relative to solid Hg, bcc W, O₂ molecules and F₂ molecules.", "The relaxed crystal is itself among the listed phases, one from OQMD.", "No moments survive from a start with parallel spins.", "The band gap is indirect, from the zone-boundary point k = (0.5, 0, 0) to a point near k = (0.13, 0, 0.1). The least direct gap lies at a point near k = (0.14, 0, 0.13). Here k is in the reciprocal axes of the conventional cell."]}, "run_times": {"relaxation_and_ground_state": ["The learned potential PET-MAD, first guess at the structure, which DFT may not use (14 atoms): 13 s on 4 vCPUs (AMD EPYC).", "Our DFT code, r²SCAN single point, 3 runs (14 atoms): from 4 s (30 k-points) to 14 s (48 k-points, spin-polarised) on 4 vCPUs, summing to 31 s.", "Our DFT code, r²SCAN relaxation, 2 runs (14 atoms): 10 s (48 k-points, 9 steps) and 10 s (180 k-points, 2 steps) on 16 vCPUs (Intel Xeon).", "Our DFT code, r²SCAN relaxation, 2 runs (14 atoms, 30 k-points): 9 s (7 steps) and 20 s (8 steps) on 4 vCPUs.", "Our DFT code, r²SCAN single point with band energies (14 atoms, 48 k-points, bands at 128 k-points): 12 s on 16 vCPUs (Intel Xeon).", "Our DFT code, r²SCAN single point with band energies, 2 runs (14 atoms, 48 k-points): 6 s (bands at 20 k-points) and 31 s (bands at 41 k-points) on 4 vCPUs.", "Our DFT code, r²SCAN+SOC single point with band energies, 2 runs (14 atoms, 30 k-points): 7 s (with a search for the band edges over many further k-points) and 13 s (bands at 14 k-points) on 16 vCPUs.", "Together these used 21 vCPU-minutes."]}}